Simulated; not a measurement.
{"formula": "V6GaSi", "space_group": "Amm2", "property": "relaxed structure and formation energy", "method": {"name": "r²SCAN", "program": "dft", "known_error": "On magnetic metals in our tests, it missed measured formation enthalpies by 0.08 eV per atom and volumes by 2% on average. Its competing phases and elements may have used any of our builds. Put on one zero, their energies agreed within 0.13 meV per atom in nine of ten, but about one magnetic run in fifty ended in another state."}, "notes": ["A learned potential took the relaxation's first steps, and DFT finished it. No distortion of lower symmetry was looked for, except any that an order of spins or orbitals brings, so the crystal may be unstable against one.", "The hull is built from a list of measured and predicted phases of these elements, in the same method. Most of those were relaxed by a learned potential and then loosely by DFT, which in a few left the potential's cell as it was.", "In our tests the cohesive energies of 22 transition metals missed by 0.4 eV per atom on average, and a compound carries its elements' errors in proportion.", "The states at the Fermi level are averaged over about 0.1 eV.", "A label such as V1 counts that element's sites, in the structure's order.", "The formation energy is relative to bcc V, α-Ga and diamond Si."], "caution": "Some of these results are doubtful; see the notes after them.", "values": {"formation_energy_eV_per_atom": -0.345, "energy_above_hull_meV_per_atom": 49, "cohesive_energy_eV_per_atom": 4.79, "band_gap_eV": 0.0, "states_at_fermi_level_per_eV_per_atom": 0.49, "unenhanced_sommerfeld_coefficient_mJ_per_K2_per_mol_of_atoms": 1.16, "density_g_per_cm3": 6.33, "volume_Å3_per_atom": 13.23, "magnetic_order": "antiferromagnetic", "kind_of_order_is_decided_in_this_method": true, "net_moment_μB_per_formula_unit": 0.0, "dimensions_of_bonding": 3, "is_polar": true, "nearest_neighbours_Å": {"V–Si": 2.53, "V–V": 2.53, "V–Ga": 2.54}, "neighbours": {"V1": "10 V (8 at 2.56 to 2.65 and 2 at 3.15 Å), 2 Si at 2.83 Å and 2 Ga at 2.83 Å", "V2": "10 V (8 at 2.53 to 2.69 and 2 at 3.15 Å), 2 Si at 2.84 Å and 2 Ga at 2.84 Å", "V3": "2 Ga at 2.54 and 2.68 Å, 10 V (8 at 2.56 to 2.92 and 2 at 3.30 Å) and 2 Si at 2.57 Å", "V4": "10 V (8 at 2.53 to 2.86 and 2 at 3.30 Å), 2 Si at 2.53 and 2.69 Å and 2 Ga at 2.59 Å", "Ga": "12 V at 2.54 to 2.84 Å [anticuboctahedron]", "Si": "12 V at 2.53 to 2.84 Å [anticuboctahedron]"}, "shortest_distances_of_other_pairs_Å": {"Ga–Si": 3.46}, "lowest_mixture_of_other_formulas": [{"formula": "V3Ga", "space_group": "Fm-3m", "share_of_atoms": 0.5, "formation_energy_eV_per_atom": -0.278, "structure_is_from": "our own calculations"}, {"formula": "V3Si", "space_group": "Pm-3n", "share_of_atoms": 0.5, "formation_energy_eV_per_atom": -0.509, "structure_is_from": "the Materials Project"}], "energy_above_that_mixture_meV_per_atom": 49}, "structure": {"cell": {"a": 4.273, "b": 5.655, "c": 8.76}, "sites": [["V", "2a", 0, 0, 0], ["V", "2b", 0.5, 0, 0.2649], ["V", "4d", 0, 0.2422, 0.7405], ["V", "4e", 0.5, 0.2474, 0.5272], ["Ga", "2a", 0, 0, 0.478], ["Si", "2b", 0.5, 0, 0.7889]], "relaxed_in": "r²SCAN", "before_relaxation": {"source": "a calculated one from the Alexandria database", "space_group": "Amm2", "cell": {"a": 4.278, "b": 5.689, "c": 8.782}, "sites": [["V", "2a", 0, 0, 0], ["V", "2b", 0.5, 0, 0.2645], ["V", "4d", 0, 0.2404, 0.739], ["V", "4e", 0.5, 0.2477, 0.5276], ["Ga", "2a", 0, 0, 0.4759], ["Si", "2b", 0.5, 0, 0.7892]]}}, "notes_on_the_results": {"notes": ["Another structure of this formula, one from the Materials Project in space group Pm-3, lies 22 meV per atom below the crystal. That structure has a formation energy of −0.366 eV per atom and 13.1 Å³ per atom, and is listed with 8 atoms in its primitive cell. On its own mesh of k-points, that structure's gap is zero in r²SCAN.", "DFT often gives a metal weak moments that the real one lacks, so this one's may not be real."]}, "run_times": {"relaxation_and_ground_state": ["The learned potential PET-OMat, first guess at the structure, which DFT may not use (8 atoms): 14 s on 4 vCPUs (Intel Xeon).", "r²SCAN single point, 12 runs (8 atoms): from 10 s (288 k-points, light settings) to 70 s (288 k-points, spin-polarised, light settings) on 4 vCPUs, summing to 5.8 min.", "r²SCAN single point, 2 runs (spin-polarised): 22 s (16 atoms, 144 k-points, light settings) and 29 s (8 atoms, 768 k-points) on 16 vCPUs (AMD EPYC).", "r²SCAN relaxation, 5 runs (8 atoms, 360 k-points, spin-polarised): from 32 s (7 steps) to 47 s (6 steps) on 16 vCPUs (AMD EPYC), summing to 3.1 min.", "r²SCAN single point with band energies (8 atoms, 768 k-points, bands at 540 k-points, spin-polarised): 39 s on 16 vCPUs (AMD EPYC).", "Together these used 98 vCPU-minutes."]}}